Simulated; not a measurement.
{"formula": "Pu2TeF3", "space_group": "C2/m", "property": "magnetic ground state among collinear orders", "method": {"name": "r²SCAN", "program": "dft", "known_error": "On compounds of Ce, Yb and the actinides in our tests, it told rightly whether a magnet has a net moment or is an antiferromagnet in 29 of 41, and gave moments to 30 of 43 that have no magnetic order."}, "notes": ["The moments are spins alone, and a site's is that within a sphere whose radius is about 0.4 of its atom's shortest bond.", "A label such as Pu1 counts that element's sites, in the structure's order.", "The values with spin–orbit coupling rest on a further run, with no atom moved and the spins started along c. All the others leave it out. A small change in an actinide's spin doesn't show that the coupling matters little.", "The polarisation is averaged over about 0.1 eV.", "A partly filled 5f shell has several states in r²SCAN, and a calculation can end in one that is up to 0.1 eV per atom above the lowest, with another gap and another ranking of the magnetic orders. In our tests, r²SCAN's volumes for metals with moments on plutonium ran from 6% too small to 10% too large.", "The moments on plutonium are the spins alone, without the orbital moment, which opposes the spin and is usually as large or larger. The real moments on plutonium, and their order, may be quite different, and in many such metals they vanish. With five 5f electrons plutonium's real moment is about 1 μB at most, and with six it is zero, so a larger spin here doesn't mean a larger real moment.", "Without a U, r²SCAN can turn an insulating oxide or halide with moments into a metal.", "r²SCAN can give a metal moments that are too large, or that the real one lacks, and can choose the wrong order."], "caution": "Some of these results are doubtful; see the notes after them.", "structure": {"cell": {"a": 15.538, "b": 4.131, "c": 7.944, "beta": 114.05}, "sites": [["Pu", "4i", 0.0251, 0, 0.2369], ["Pu", "4i", 0.3033, 0, 0.3167], ["Te", "4i", 0.3626, 0, 0.9513], ["F", "4i", 0.1003, 0, 0.655], ["F", "4i", 0.1902, 0, 0.4533], ["F", "4i", 0.4423, 0, 0.596]], "relaxed_in": "r²SCAN", "starting_structure": "a calculated one from the Alexandria database"}, "values": {"magnetic_order": "ferromagnetic", "kind_of_order_is_decided_in_this_method": false, "net_moment_μB_per_formula_unit": 11.0, "magnetisation_T": 1.1, "site_moments_μB": {"Pu1": 4.74, "Pu2": 4.76, "Te": -0.06}, "spin_polarisation_at_fermi_level_percent": 100, "whole_band_gap_of_the_insulating_spin_eV": 3.04, "with_spin_orbit": {"sizes_of_spin_moments_μB": {"Pu": 4.58}, "net_spin_moment_μB_per_formula_unit": 10.72}, "without_it_on_the_same_k_points": {"sizes_of_spin_moments_μB": {"Pu": 4.75}, "net_spin_moment_μB_per_formula_unit": 11.0}, "list_of_orders": [{"order": "parallel spins", "energy_meV_per_magnetic_atom": 0}, {"order": "spins opposed in all of the Pu1–Pu2 pairs at 4.03 Å, none at 4.11 Å, none at 4.28 Å, none at 6.34 Å and none at 6.65 Å", "energy_meV_per_magnetic_atom": 1.5}, {"order": "spins opposed in half of the Pu1–Pu2 pairs at 4.03 Å, none at 4.11 Å, half at 4.28 Å, half at 6.34 Å and all at 6.65 Å", "energy_meV_per_magnetic_atom": 2.7}, {"order": "spins opposed in none of the Pu1–Pu2 pairs at 4.03 Å, none at 4.11 Å, all at 4.28 Å, all at 6.34 Å and none at 6.65 Å", "energy_meV_per_magnetic_atom": 9.5}]}, "ground_state": {"method": "r²SCAN", "program": "dft", "energy_above_hull_meV_per_atom": 37}, "notes_on_the_results": {"notes": ["By their coarse meshes of k-points, the list's energies can be several meV off.", "The magnetic order is undecided, since the lowest states are too close to rank with confidence. One of them has opposed spins and no net moment, and the values are for another. The pairs that Te bridges at over 140° are Pu–Te–Pu at 6.65 Å (177°).", "This is the lowest state found from 28 collinear starts. The list's distances and energies, per Pu, are from rougher runs with fewer k-points, on the structure relaxed from parallel spins. With the full k-points, and relaxed only where that promised a gain, the best other state lies 1.5 meV per Pu higher. The list leaves out further states, from +10.6 up.", "It is a half-metal, with its gap in the minority spin. DFT can miss strong correlation in the 5f bands of plutonium, so the real states at the Fermi level may be quite different.", "Spin–orbit coupling takes the ground state's density of states at the Fermi level from 0.55 to 0.67 per eV per atom."]}}